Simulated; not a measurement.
{"formula": "BaTa2O6", "space_group": "P-31m", "property": "point defect", "of": {"defect": "Mo on Ta's site"}, "method": {"name": "r²SCAN supercell at one k-point, searched from several starting structures in PBEsol, relaxed in VASP, given its energies by single points in our DFT code, corrected for its size, and set against HSE06's band edges", "program": "VASP 6.6.1 for the supercells' structures, with our DFT code for their energies, our DFT code for the band edges and the permittivity, and pydefect 0.10.1 for the correction", "known_error": "Twenty donors' levels were 0.15 eV from measured ones on average, but the seven deeper than 0.1 eV were 0.4 off and the worst 1.4; formation energies were 0.5 eV off for Schottky and Frenkel pairs, nearly all in halides, and a like calculation of neutral oxygen vacancies was 0.8 eV off. All those tests but the oxygen vacancies' had VASP's energies for the supercells, and not our DFT code's. The cells weren't relaxed again in our DFT code, which would usually change the energies only slightly. A capture's relaxation and emission peak are more sensitive to that."}, "notes": ["Charges from +1 to −3 were calculated, in a supercell of 72 atoms whose images lie 10.7 Å apart. There, at one mean-value k-point, away from Γ, VASP relaxed 17 defect structures with PBEsol, and then, with r²SCAN, the best at each charge that the defect held. A relaxation stops, often at its first step in the second functional, once it is predicted to gain under 4 meV more in the first or 8 meV in the second, and that gain is counted. One that runs out of steps may have up to 50 meV left. The size correction (after Kumagai and Oba) uses a static permittivity of 9.5 to 18.3 by axis.", "Where Mo has a partly filled d or f shell, its levels are less sure, since r²SCAN misplaces such a shell.", "Each charge's spin was chosen at a k-point that splits degenerate levels, and in PBEsol unless another came close there, so a higher one may be the true one. Only the nearest neighbours are listed, so longer bonds may be left out. In such a compound of Ta, HSE06's gap may be too wide as well as too narrow, and the levels' depths err with it. The edges' error also passes into the formation energies of charged states, and of those with a shallow or localised carrier.", "The remaining notes are on the crystal's structure and ground state.", "In a wide-gap oxide of Ti, V, Nb, Ta, Mo or W, the gap in r²SCAN is typically 0 to 15% below the measured edge of absorption, by our tests."], "caution": "Some of these results are doubtful; see the notes after them.", "structure": {"cell": {"a": 5.351, "c": 5.679}, "sites": [["Ba", "1a", 0, 0, 0], ["Ta", "2d", "1/3", "2/3", 0.5], ["O", "6k", 0.3953, 0, 0.303]], "relaxed_in": "r²SCAN", "starting_structure": "a calculated one from the Alexandria database"}, "values": {"host_band_gap_eV": 5.93, "stable_charges": [1, 0, -1, -2], "further_charges_may_be_stable": true, "transition_levels": [{"charges": "+1/0", "above_valence_band_eV": 3.13, "below_conduction_band_eV": 2.8}, {"charges": "0/-1", "above_valence_band_eV": 4.32, "below_conduction_band_eV": 1.62}, {"charges": "-1/-2", "above_valence_band_eV": 4.73, "below_conduction_band_eV": 1.2}], "formation_energy_with_fermi_level_at_valence_band_top_eV": {"+1": -2.25, "0": 0.88, "-1": 5.2, "-2": 9.93}, "formation_energy_with_fermi_level_in_mid_gap_eV": 0.72, "growth_for_these_energies": {"favours_the_defect": "most", "chemical_potentials_from_elements_at_0_K_eV": {"Mo": -0.12, "Ta": -3.37}, "in_equilibrium_with": ["solid MoO₂ from the Materials Project", "solid BaMoO₄ from the Materials Project"]}, "unpaired_electrons": {"+1": 0, "0": 1, "-1": 0, "-2": 1}, "capture_of_a_carrier": {"charge_before": 0, "captures": "hole", "zero_phonon_line_eV": 3.13, "relaxation_energy_eV": 1.01, "mean_phonon_energy_meV": 71, "huang_rhys_factor": null, "classical_barrier_to_nonradiative_capture_eV": 1.11, "emission_peak_if_radiative_eV": 2.12, "emission_width_at_300_K_eV": 0.67}}, "ground_state": {"method": "r²SCAN", "program": "our DFT code", "energy_above_hull_meV_per_atom": 17, "magnetic_order": "none"}, "notes_on_the_results": {"notes": ["Aligned by the mean electrostatic potential, HSE06's valence-band top lies 0.71 eV below r²SCAN's, and its conduction-band bottom 0.39 eV above r²SCAN's, whose gap is 4.84 eV with the supercell's settings. These values leave out spin–orbit coupling, which narrows the ground state's gap by 0.05 eV. Unless it is said below, a deep level stays put while those edges move, so its depth changes by that edge's shift.", "The formation energies and levels are from single points in our DFT code with r²SCAN, at the same k-point, on the structures that VASP relaxed: the perfect cell's and the defect's at charges of +1, 0, −1, −2 and −3. The elements' energies are our DFT code's too, as the chemical potentials are. The structures, the spins, the orbitals that decide which states count and the relaxation that follows a capture are VASP's. So are r²SCAN's own gap and band edges above, and the energy by which the perfect crystal traps a carrier, which therefore compares only roughly with the energies here.", "At a charge of +1, it has 6 O at 1.92 Å, where Ta had 6 O at 1.99 Å. At a charge of 0, with one unpaired electron and 82% of the atoms' spin on one Mo, it has 6 O at 1.88 to 2.07 Å, where Ta had 6 O at 1.99 Å. At a charge of −1, it has 6 O at 1.84 to 2.15 Å, where Ta had 6 O at 1.99 Å. At a charge of −2, with one unpaired electron and 82% of the atoms' spin on one Mo, it has 6 O at 1.97 to 2.16 Å, where Ta had 6 O at 1.99 Å. At a charge of −3, it has 6 O at 1.98 to 2.18 Å, where Ta had 6 O at 1.99 Å.", "At a charge of 0 the defect can capture a hole from the valence-band top, which frees 3.13 eV. The atoms then move, by 5.0 amu^½ Å in mass-weighted distance, and give 1.01 eV to phonons, so the emission peaks at 2.12 eV. Of that relaxation, 0.40 eV is the correction for the cell's size, mostly for the ions' polarisation beyond it. The motion and its forces are only those within the cell. By the forces that set off that motion, the phonons' mean energy is 71 meV, and so the Huang–Rhys factor is 14. That makes the band 0.63 eV wide at half its height in the cold, and 0.67 eV at 300 K. The two states' parabolas cross 1.1 eV up, which is the classical barrier to capture without light. Any error in HSE06's gap passes into these energies. Stiff modes rule the phonons' mean energy, and far softer ones the atoms' motion, so that Huang–Rhys factor can't be trusted. This isn't the light of a transition within Mo's own d or f shells, which wasn't calculated. The hole is taken from its band's edge, though by this method it first traps itself in this crystal, by 0.75 eV, which would lower the zero-phonon line by as much. In our tests in GaN, this method's emission peaks were 0.15 to 0.9 eV too low.", "At a charge of −3, but for the move of the conduction-band bottom to HSE06's, electrons are bound hardly more deeply than in the perfect crystal, if at all, and may lie on the host. So that charge isn't counted. Whether a charge more negative than −2 is stable isn't known, since that turns on an energy that this method can't give.", "These numbers aren't settled, and are only for information. With the Fermi level at the valence-band top, the formation energy came out at 15.59 eV at a charge of −3. Counted from the valence-band top, the runs put the level (−2/−3) at 5.65 eV.", "O₂ is taken as no richer than at 1000 K and 1 bar, and all else is at 0 K. With the Fermi level less than 2.25 eV above the valence-band top, or less than 0.97 eV below the conduction-band bottom, its energy is below zero, so it would form until it had pushed the Fermi level back.", "The remaining notes are on the crystal's structure and ground state.", "The crystal lies 17 meV per atom above another structure of this formula, one built by analogy with a form of BaNb₂O₆, in space group Pbam."]}, "run_times": {"this_property": ["Our DFT code, r²SCAN single point (9 atoms, 81 k-points): 4 s on 4 vCPUs (AMD EPYC 9R45).", "Our DFT code, HSE06 single point with band energies (9 atoms, 4×4×4 k-mesh, bands at 5 k-points): 67 s on 16 vCPUs (Intel Xeon).", "Our DFT code, r²SCAN single point with band energies (9 atoms, 180 k-points, bands at 4 k-points): 8 s on 4 vCPUs (Intel Xeon 6975P-C).", "Our DFT code, r²SCAN DFPT Γ-point phonons, permittivity and Born charges with their ground state (9 atoms, 81 k-points, further k-points of its own for the field's response): 13 s on 16 vCPUs (AMD EPYC).", "pydefect, finite-size charge corrections, 20 runs: 2 to 3 s each on 4 vCPUs, summing to 45 s.", "Our DFT code, r²SCAN single point, 6 runs (72 atoms, 1 k-point): from 28 s (charged cell) to 67 s (spin-polarised, charged cell) on 4 vCPUs (Intel Xeon), summing to 4.5 min.", "Its runs, timed or not, include those on the perfect crystal, and any on an element, but not those behind its hull of competing phases."]}}